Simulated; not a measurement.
{"formula": "ZrTe2", "space_group": "P6_3mc", "property": "electric field gradients and quadrupole couplings", "method": {"name": "r²SCAN+rVV10", "program": "dft", "known_error": "In our tests on 74 crystals, 83 quadrupole couplings of various elements lay typically 10% from the measured ones, and within 25% four times in five, though small ones can be far off."}, "notes": ["The gradients are for atoms at rest. Vzz is the tensor's principal value of largest size. A coupling is the size of eQVzz/h, for the isotope's tabulated quadrupole moment Q (Stone, IAEA, INDC(NDS)-0833, 2021). A site's number counts its element's sites in the structure's order.", "Spin–orbit coupling is left out, which can move the gradients at and beside Te. In our tests it moved some heavy elements' by next to nothing, and Bi's in Bi₂Se₃ by over half."], "caution": "Some of these results are doubtful; see the notes after them.", "values": {"sites": {"Zr": {"Vzz_1e21_V_per_m2": -4.28, "asymmetry": 0.0, "Vzz_axis": "along c", "isotope": "91Zr", "quadrupole_coupling_size_MHz": 18.2, "highest_NQR_line_MHz": 5.47}, "Te1": {"Vzz_1e21_V_per_m2": -3.37, "asymmetry": 0.03}, "Te2": {"Vzz_1e21_V_per_m2": -3.36, "asymmetry": 0.03}}}, "structure": {"cell": {"a": 3.991, "c": 13.755}, "sites": [["Zr", "2b", "1/3", "2/3", 0], ["Te", "2a", 0, 0, 0.1291], ["Te", "2b", "1/3", "2/3", 0.3717]], "relaxed_in": "r²SCAN+rVV10", "starting_structure": "a calculated one from the Open Quantum Materials Database"}, "ground_state": {"method": "r²SCAN+rVV10", "program": "dft", "energy_above_hull_meV_per_atom": 9, "magnetic_order": "none"}, "notes_on_the_results": {"notes": ["At Te1 and Te2, a coarser mesh of k-points may change the gradient by up to a quarter, or by 0.04 × 10²¹ V/m² where it is small.", "The remaining notes are on the crystal's structure and ground state.", "The crystal's relaxation began in space group Cmc2_1 with 6 atoms in the primitive cell, and ended within 0.03 Å of the higher symmetry of space group P6_3mc.", "The crystal lies 9 meV per atom above another structure of this formula, one from the Materials Project in space group P-3m1.", "Spin–orbit coupling takes the ground state's density of states at the Fermi level from 0.21 to 0.29 per eV per atom."]}, "run_times": {"this_property": ["r²SCAN+rVV10 single point with electric field gradients, 2 runs (6 atoms): 17 s (1,024 k-points) and 27 s (2,160 k-points) on 16 vCPUs (AMD EPYC)."]}}